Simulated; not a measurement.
{"material": "amorphous Ga₂O₃ on InGaAs₂", "family": "amorphous insulators on silicon, germanium and other cubic channels", "design": {"channel": "InGaAs2", "host": "Ga", "guest": null, "share": 0.2, "nitrogen": 0}, "what": "one periodic stack of amorphous Ga₂O₃ and InGaAs₂(001), with two interfaces", "formula": "Ga92In24As40O114", "method": "A stack is periodic, with two abrupt interfaces on InGaAs₂(001), and has no native oxide, interlayer, hydrogen or fixed charge. Both of the channel's faces end in Ga and In. The insulator has just enough extra anions to take the electrons of the faces' cut bonds. The channel is an unstrained, ordered cell of eight atoms, and not a random alloy. The insulator was melted and quenched between the faces by the learned potential PET-MAD, with every mass set to 25 u, under restraints that keep the channel whole, its back bonds free of anions, the anions apart and the film unpolarised. Then r²SCAN relaxed it for up to about eight steps at one k-point, with the channel's inner planes held, and lined up the two sides by the potentials at their atoms. The insulator's edges are medians over 6 cells of the glass alone, which PET-MAD quenched and r²SCAN relaxed. They are from PBE0 with 1/ε∞ of exact exchange, in one snapshot of PET-MAD's zero-point and 300 K vibrations. The channel's edges are HSE06's at r²SCAN's lattice, with the valence edge raised as spin–orbit coupling raises r²SCAN's. The code is our DFT code, but for the channel's lattice and spin–orbit shift and the glass's ε∞, which are VASP's.", "check_against_measurements": {"summary": "This method failed its check, against internal photoemission from one group on 12 channels and photoemission from seven groups on silicon. Between channels, a change in the insulator's conduction edge over the channel's valence edge was 0.68 eV off (root mean square), where 0.5 was allowed and predicting no change gives 0.70. A change of insulator was 0.69 eV off for electrons, against 0.64, and 0.87 for holes, against 0.92. Without silica, both were about twice as far off as predicting no change. Against internal photoemission, the conduction edges of insulators other than silica lay 0.5 eV too low on silicon, on average, and 0.5 eV too high on germanium. Barriers for holes were 0.7 eV too high on average, and Al₂O₃'s and HfO₂'s on silicon 0.9 to 2.3 eV too high. Nine of the alloy channels weren't compared, SiGe among them. The channel's gap, which the barrier for electrons subtracts, is unchecked, as are the density, the permittivity and the bonds.", "properties": {}}, "caveats": ["The potential feels no long-range field, and it sets where the ions near the interface end up, and so the interface's dipole. Melting eight pairs again in r²SCAN moved their mean barriers by up to 0.7 eV, and the standard errors leave that out.", "A stack has a gap if r²SCAN gives it over 0.3 eV at its one k-point. The others are averaged in, and the mean is unsound if they are the majority.", "By our own rule, a cell is partly crystallised if its cations' strongest Bragg peak is over half a perfect crystal's. Glassy ones have 0.15 to 0.4 of it, and some lie between.", "The hybrid's gaps of these glasses can miss those of real films by about 2 eV either way. Silica's is 9.9 eV against a measured 8.9 (Afanas'ev and Stesmans, 2000)."], "this_stack": {"electron_barrier_ev": 1.232, "hole_barrier_ev": 2.933, "r2scan_gap_at_one_k_point_ev": 1.421}, "mean_of_all_stacks": {"electron_barrier_ev": 0.755, "hole_barrier_ev": 3.411, "percent_with_a_gap": 100.0}, "partly_crystallised": false, "strongest_bragg_peak_of_the_cations": 0.182, "mean_atom_of_the_channel_faces": {"bonds_to_insulator_anions": 2.188, "bonds_to_insulator_cations": 0.5, "bonds_along_the_face": 0.0, "share_with_under_four_bonds": 0.0}, "largest_force_left_ev_angstrom": 0.053, "quench_ps": 14.7, "structure_from_learned_potential": {"lattice_angstrom": [[11.782, 0.0, 0.0], [0.0, 11.782, 0.0], [0.0, 0.0, 32.572]], "sites_fractional": [["Ga", 0.009, 0.0447, 0.454], ["In", 0.2519, 0.2518, 0.4419], ["Ga", 0.0311, 0.5185, 0.4454], ["In", 0.2312, 0.7293, 0.4527], ["Ga", 0.5377, 0.0101, 0.4555], ["In", 0.7416, 0.252, 0.453], ["Ga", 0.5176, 0.5189, 0.4571], ["In", 0.7363, 0.7384, 0.451], ["As", 0.1263, 0.3836, 0.3988], ["As", 0.4029, 0.123, 0.4095], ["As", 0.1136, 0.8873, 0.4137], ["As", 0.3924, 0.6325, 0.4092], ["As", 0.6149, 0.3829, 0.409], ["As", 0.8836, 0.1397, 0.4055], ["As", 0.6185, 0.8752, 0.4065], ["As", 0.8923, 0.6357, 0.4067], ["Ga", 0.0041, 0.2552, 0.36], ["In", 0.2538, 0.0014, 0.3644], ["Ga", 0.0027, 0.7605, 0.3629], ["In", 0.2641, 0.5123, 0.3599], ["Ga", 0.5046, 0.2543, 0.3623], ["In", 0.7546, 0.0036, 0.3622], ["Ga", 0.5006, 0.7518, 0.3615], ["In", 0.7562, 0.5044, 0.3632], ["As", 0.1151, 0.125, 0.3165], ["As", 0.385, 0.375, 0.3165], ["As", 0.1151, 0.625, 0.3165], ["As", 0.385, 0.875, 0.3165], ["As", 0.6151, 0.125, 0.3165], ["As", 0.885, 0.375, 0.3165], ["As", 0.6151, 0.625, 0.3165], ["As", 0.885, 0.875, 0.3165], ["Ga", 0.0, 0.0, 0.2713], ["In", 0.25, 0.25, 0.2713], ["Ga", 0.0, 0.5, 0.2713], ["In", 0.25, 0.75, 0.2713], ["Ga", 0.5, 0.0, 0.2713], ["In", 0.75, 0.25, 0.2713], ["Ga", 0.5, 0.5, 0.2713], ["In", 0.75, 0.75, 0.2713], ["As", 0.1151, 0.375, 0.2261], ["As", 0.385, 0.125, 0.2261], ["As", 0.1151, 0.875, 0.2261], ["As", 0.385, 0.625, 0.2261], ["As", 0.6151, 0.375, 0.2261], ["As", 0.885, 0.125, 0.2261], ["As", 0.6151, 0.875, 0.2261], ["As", 0.885, 0.625, 0.2261], ["Ga", 0.0, 0.25, 0.1809], ["In", 0.25, 0.0, 0.1809], ["Ga", 0.0, 0.75, 0.1809], ["In", 0.25, 0.5, 0.1809], ["Ga", 0.5, 0.25, 0.1809], ["In", 0.75, 0.0, 0.1809], ["Ga", 0.5, 0.75, 0.1809], ["In", 0.75, 0.5, 0.1809], ["As", 0.1151, 0.125, 0.1356], ["As", 0.385, 0.375, 0.1356], ["As", 0.1151, 0.625, 0.1356], ["As", 0.385, 0.875, 0.1356], ["As", 0.6151, 0.125, 0.1356], ["As", 0.885, 0.375, 0.1356], ["As", 0.6151, 0.625, 0.1356], ["As", 0.885, 0.875, 0.1356], ["Ga", 0.0101, 0.991, 0.0885], ["In", 0.2538, 0.2408, 0.0887], ["Ga", 0.0056, 0.5011, 0.0898], ["In", 0.2535, 0.7427, 0.0844], ["Ga", 0.4939, 0.0008, 0.0906], ["In", 0.7557, 0.2438, 0.092], ["Ga", 0.5019, 0.4964, 0.094], ["In", 0.7507, 0.7511, 0.0895], ["As", 0.1252, 0.3766, 0.0445], ["As", 0.3746, 0.1027, 0.0405], ["As", 0.1238, 0.8777, 0.0341], ["As", 0.4, 0.6026, 0.0433], ["As", 0.6126, 0.368, 0.0518], ["As", 0.8836, 0.1115, 0.0469], ["As", 0.6109, 0.8787, 0.0463], ["As", 0.8951, 0.6341, 0.0447], ["Ga", 0.9733, 0.2691, 0.0118], ["In", 0.2734, 0.9662, 0.9741], ["Ga", 0.974, 0.7776, 0.9932], ["In", 0.3062, 0.4352, 0.9967], ["Ga", 0.5147, 0.2259, 0.0081], ["In", 0.7402, 0.0053, 0.9989], ["Ga", 0.5118, 0.7463, 0.001], ["In", 0.7478, 0.501, 0.0127], ["O", 0.462, 0.0877, 0.802], ["O", 0.7732, 0.1498, 0.8424], ["Ga", 0.3412, 0.7196, 0.764], ["O", 0.7623, 0.6639, 0.6557], ["O", 0.8353, 0.8465, 0.982], ["Ga", 0.7068, 0.3599, 0.735], ["Ga", 0.6781, 0.2426, 0.8729], ["O", 0.7979, 0.2325, 0.5138], ["O", 0.8683, 0.9409, 0.8315], ["Ga", 0.8242, 0.8229, 0.647], ["O", 0.2368, 0.7125, 0.8038], ["O", 0.6484, 0.6746, 0.5706], ["Ga", 0.7208, 0.599, 0.528], ["Ga", 0.5587, 0.0433, 0.9318], ["Ga", 0.0874, 0.7286, 0.809], ["O", 0.2953, 0.5869, 0.6486], ["Ga", 0.4425, 0.172, 0.8504], ["Ga", 0.3329, 0.4164, 0.5314], ["O", 0.4445, 0.3289, 0.9729], ["Ga", 0.7437, 0.856, 0.8415], ["O", 0.8878, 0.5754, 0.5489], ["O", 0.9914, 0.3701, 0.8255], ["O", 0.5914, 0.2447, 0.7227], ["O", 0.5037, 0.9254, 0.7478], ["O", 0.7456, 0.4753, 0.8252], ["O", 0.5788, 0.27, 0.8207], ["Ga", 0.6319, 0.6845, 0.6263], ["Ga", 0.2516, 0.2233, 0.9045], ["Ga", 0.1679, 0.8574, 0.595], ["O", 0.4633, 0.9643, 0.5029], ["Ga", 0.4567, 0.4659, 0.7642], ["O", 0.6867, 0.0725, 0.7645], ["Ga", 0.2367, 0.004, 0.8261], ["O", 0.9782, 0.1262, 0.8195], ["Ga", 0.5406, 0.0438, 0.5463], ["O", 0.3226, 0.0901, 0.7128], ["O", 0.9912, 0.4927, 0.941], ["O", 0.2479, 0.9496, 0.5566], ["Ga", 0.9894, 0.3212, 0.6018], ["Ga", 0.1015, 0.2561, 0.5142], ["O", 0.602, 0.9059, 0.8441], ["Ga", 0.3551, 0.8706, 0.8935], ["O", 0.1324, 0.6003, 0.4751], ["O", 0.7219, 0.1999, 0.6506], ["O", 0.9708, 0.0138, 0.9096], ["O", 0.418, 0.9779, 0.9296], ["O", 0.1064, 0.1628, 0.4682], ["Ga", 0.2477, 0.3309, 0.771], ["O", 0.1345, 0.6291, 0.7108], ["O", 0.0972, 0.7359, 0.5652], ["O", 0.6136, 0.6212, 0.8702], ["O", 0.2421, 0.5186, 0.5615], ["Ga", 0.2358, 0.6681, 0.5505], ["O", 0.4501, 0.4492, 0.4994], ["O", 0.3236, 0.7956, 0.7157], ["Ga", 0.8927, 0.0666, 0.8636], ["Ga", 0.3147, 0.2094, 0.6705], ["O", 0.8429, 0.9851, 0.6613], ["O", 0.6027, 0.3834, 0.8875], ["O", 0.3851, 0.2898, 0.8852], ["O", 0.0134, 0.752, 0.9386], ["O", 0.3128, 0.7496, 0.5098], ["Ga", 0.0303, 0.5378, 0.74], ["O", 0.8849, 0.5556, 0.8736], ["Ga", 0.4751, 0.6578, 0.843], ["O", 0.679, 0.8482, 0.6207], ["Ga", 0.7384, 0.808, 0.9392], ["O", 0.6871, 0.9567, 0.9376], ["Ga", 0.3807, 0.9413, 0.7096], ["O", 0.1028, 0.9436, 0.8459], ["Ga", 0.5299, 0.8979, 0.6352], ["Ga", 0.7636, 0.6268, 0.8492], ["O", 0.366, 0.3601, 0.5841], ["O", 0.6356, 0.6065, 0.4767], ["O", 0.214, 0.875, 0.9192], ["O", 0.0299, 0.7432, 0.8618], ["O", 0.9403, 0.4142, 0.4705], ["O", 0.4078, 0.1448, 0.5585], ["O", 0.0841, 0.0075, 0.6943], ["Ga", 0.8711, 0.3861, 0.943], ["O", 0.241, 0.1313, 0.6268], ["O", 0.1697, 0.4291, 0.7345], ["O", 0.8716, 0.8024, 0.591], ["O", 0.1506, 0.2123, 0.6913], ["O", 0.2295, 0.3461, 0.9433], ["O", 0.1013, 0.2326, 0.8839], ["Ga", 0.9377, 0.9537, 0.7061], ["Ga", 0.0682, 0.8672, 0.8957], ["O", 0.8151, 0.2852, 0.7626], ["O", 0.2007, 0.1115, 0.9441], ["O", 0.9759, 0.4408, 0.6975], ["Ga", 0.0093, 0.964, 0.797], ["O", 0.7352, 0.4392, 0.5235], ["Ga", 0.0009, 0.0413, 0.5585], ["O", 0.6127, 0.1813, 0.5632], ["O", 0.8339, 0.3521, 0.5979], ["O", 0.9806, 0.6167, 0.6375], ["O", 0.2395, 0.3205, 0.5019], ["O", 0.4704, 0.7472, 0.7971], ["Ga", 0.8503, 0.7484, 0.7577], ["Ga", 0.5975, 0.4293, 0.8276], ["O", 0.462, 0.5101, 0.8213], ["Ga", 0.6523, 0.9504, 0.7303], ["O", 0.1208, 0.1468, 0.5542], ["O", 0.5635, 0.1415, 0.8885], ["Ga", 0.9985, 0.6295, 0.9018], ["Ga", 0.7323, 0.8236, 0.5612], ["O", 0.3727, 0.5748, 0.7389], ["Ga", 0.5642, 0.1752, 0.7736], ["O", 0.6619, 0.095, 0.4736], ["Ga", 0.3547, 0.6493, 0.9369], ["O", 0.6101, 0.4539, 0.7634], ["Ga", 0.3796, 0.8642, 0.5442], ["O", 0.4932, 0.923, 0.5796], ["O", 0.3862, 0.775, 0.9691], ["Ga", 0.4716, 0.3747, 0.9194], ["Ga", 0.5878, 0.156, 0.6762], ["O", 0.781, 0.7652, 0.8877], ["O", 0.0436, 0.5778, 0.7946], ["O", 0.3198, 0.7599, 0.5879], ["O", 0.1806, 0.8, 0.6473], ["Ga", 0.8627, 0.5543, 0.678], ["O", 0.609, 0.3711, 0.599], ["O", 0.8503, 0.3617, 0.999], ["O", 0.8867, 0.6141, 0.7313], ["Ga", 0.8639, 0.4082, 0.8518], ["Ga", 0.4865, 0.2577, 0.5919], ["O", 0.9367, 0.0173, 0.5054], ["O", 0.3583, 0.9132, 0.8392], ["O", 0.6248, 0.707, 0.9594], ["O", 0.8214, 0.3132, 0.8946], ["Ga", 0.1074, 0.4804, 0.8316], ["Ga", 0.6195, 0.5751, 0.9252], ["O", 0.2365, 0.5687, 0.9575], ["O", 0.7708, 0.8533, 0.7261], ["Ga", 0.0532, 0.1387, 0.9278], ["O", 0.2112, 0.3699, 0.8238], ["O", 0.1697, 0.9832, 0.7749], ["O", 0.9491, 0.8073, 0.6837], ["O", 0.7394, 0.4999, 0.9483], ["O", 0.9773, 0.1899, 0.6343], ["O", 0.1558, 0.2067, 0.7753], ["O", 0.3888, 0.716, 0.8864], ["Ga", 0.087, 0.2409, 0.8269], ["Ga", 0.7214, 0.3546, 0.6377], ["Ga", 0.2671, 0.0985, 0.5726], ["O", 0.383, 0.9164, 0.6536], ["Ga", 0.2657, 0.531, 0.701], ["O", 0.6066, 0.1312, 0.9771], ["Ga", 0.9597, 0.6727, 0.5835], ["O", 0.973, 0.2418, 0.956], ["Ga", 0.4906, 0.9154, 0.8061], ["Ga", 0.1687, 0.094, 0.7342], ["O", 0.4642, 0.2049, 0.6466], ["Ga", 0.267, 0.4513, 0.6168], ["O", 0.7437, 0.4358, 0.6842], ["Ga", 0.7091, 0.3096, 0.5554], ["O", 0.3952, 0.3251, 0.7593], ["O", 0.767, 0.7287, 0.806], ["Ga", 0.0702, 0.7151, 0.6705], ["O", 0.0078, 0.3435, 0.546], ["Ga", 0.8379, 0.1109, 0.6295], ["Ga", 0.7815, 0.0742, 0.5202], ["O", 0.0612, 0.9747, 0.605], ["O", 0.5937, 0.001, 0.6786], ["O", 0.2874, 0.128, 0.8552], ["O", 0.2914, 0.3756, 0.6697], ["Ga", 0.8976, 0.4371, 0.5225], ["O", 0.7766, 0.7488, 0.5121], ["O", 0.1304, 0.5451, 0.8813], ["O", 0.1105, 0.3923, 0.6262], ["O", 0.9917, 0.8125, 0.7742], ["Ga", 0.1071, 0.3596, 0.6836], ["Ga", 0.0993, 0.0912, 0.647], ["O", 0.4676, 0.5316, 0.9322], ["Ga", 0.1417, 0.4643, 0.9298], ["O", 0.6873, 0.9618, 0.5391], ["Ga", 0.8274, 0.1416, 0.7822], ["Ga", 0.3377, 0.7506, 0.6497], ["O", 0.5018, 0.7347, 0.6488], ["O", 0.9232, 0.0352, 0.7535], ["O", 0.857, 0.0868, 0.5745]]}, "structure_after_r2scan": {"lattice_angstrom": [[11.782, 0.0, 0.0], [0.0, 11.782, 0.0], [0.0, 0.0, 32.572]], "sites_fractional": [["Ga", 0.0004, 0.0491, 0.4545], ["In", 0.2479, 0.2486, 0.4446], ["Ga", 0.0449, 0.519, 0.4503], ["In", 0.233, 0.7408, 0.4484], ["Ga", 0.5291, 0.0061, 0.4559], ["In", 0.7266, 0.2429, 0.4521], ["Ga", 0.5118, 0.5201, 0.458], ["In", 0.7345, 0.7403, 0.4512], ["As", 0.1285, 0.3853, 0.4001], ["As", 0.3993, 0.1239, 0.4103], ["As", 0.1051, 0.8912, 0.4127], ["As", 0.3915, 0.6337, 0.4086], ["As", 0.6081, 0.3832, 0.4094], ["As", 0.8786, 0.1434, 0.405], ["As", 0.6149, 0.8742, 0.4064], ["As", 0.8956, 0.6312, 0.4109], ["Ga", 0.0039, 0.2572, 0.3603], ["In", 0.2522, 0.0016, 0.3644], ["Ga", 0.0005, 0.7565, 0.3632], ["In", 0.2641, 0.5122, 0.3596], ["Ga", 0.5024, 0.2536, 0.3621], ["In", 0.753, 0.0025, 0.3622], ["Ga", 0.5006, 0.7514, 0.3608], ["In", 0.7563, 0.5032, 0.3646], ["As", 0.1151, 0.125, 0.3165], ["As", 0.385, 0.375, 0.3165], ["As", 0.1151, 0.625, 0.3165], ["As", 0.385, 0.875, 0.3165], ["As", 0.6151, 0.125, 0.3165], ["As", 0.885, 0.375, 0.3165], ["As", 0.6151, 0.625, 0.3165], ["As", 0.885, 0.875, 0.3165], ["Ga", 0.0, 0.0, 0.2713], ["In", 0.25, 0.25, 0.2713], ["Ga", 0.0, 0.5, 0.2713], ["In", 0.25, 0.75, 0.2713], ["Ga", 0.5, 0.0, 0.2713], ["In", 0.75, 0.25, 0.2713], ["Ga", 0.5, 0.5, 0.2713], ["In", 0.75, 0.75, 0.2713], ["As", 0.1151, 0.375, 0.2261], ["As", 0.385, 0.125, 0.2261], ["As", 0.1151, 0.875, 0.2261], ["As", 0.385, 0.625, 0.2261], ["As", 0.6151, 0.375, 0.2261], ["As", 0.885, 0.125, 0.2261], ["As", 0.6151, 0.875, 0.2261], ["As", 0.885, 0.625, 0.2261], ["Ga", 0.0, 0.25, 0.1809], ["In", 0.25, 0.0, 0.1809], ["Ga", 0.0, 0.75, 0.1809], ["In", 0.25, 0.5, 0.1809], ["Ga", 0.5, 0.25, 0.1809], ["In", 0.75, 0.0, 0.1809], ["Ga", 0.5, 0.75, 0.1809], ["In", 0.75, 0.5, 0.1809], ["As", 0.1151, 0.125, 0.1356], ["As", 0.385, 0.375, 0.1356], ["As", 0.1151, 0.625, 0.1356], ["As", 0.385, 0.875, 0.1356], ["As", 0.6151, 0.125, 0.1356], ["As", 0.885, 0.375, 0.1356], ["As", 0.6151, 0.625, 0.1356], ["As", 0.885, 0.875, 0.1356], ["Ga", 0.0084, 0.9921, 0.088], ["In", 0.2506, 0.2434, 0.0888], ["Ga", 0.0035, 0.5024, 0.0896], ["In", 0.2506, 0.7449, 0.0841], ["Ga", 0.4912, 0.0029, 0.0902], ["In", 0.7537, 0.2454, 0.0916], ["Ga", 0.4996, 0.4979, 0.0937], ["In", 0.7489, 0.7529, 0.0896], ["As", 0.1197, 0.3767, 0.0443], ["As", 0.3672, 0.1027, 0.0407], ["As", 0.1183, 0.8779, 0.0337], ["As", 0.3936, 0.603, 0.0434], ["As", 0.6067, 0.3669, 0.0516], ["As", 0.8802, 0.1117, 0.0461], ["As", 0.6068, 0.8791, 0.0466], ["As", 0.891, 0.6345, 0.0445], ["Ga", 0.9663, 0.271, 0.0111], ["In", 0.2638, 0.9687, 0.9736], ["Ga", 0.964, 0.7784, 0.9932], ["In", 0.2962, 0.4366, 0.9961], ["Ga", 0.5056, 0.2277, 0.0082], ["In", 0.7329, 0.0075, 0.9987], ["Ga", 0.5043, 0.7468, 0.0019], ["In", 0.7406, 0.5024, 0.0134], ["O", 0.451, 0.087, 0.8031], ["O", 0.7569, 0.1481, 0.8445], ["Ga", 0.3197, 0.7216, 0.7686], ["O", 0.7458, 0.6605, 0.6561], ["O", 0.8254, 0.8472, 0.982], ["Ga", 0.6899, 0.3577, 0.7353], ["Ga", 0.6658, 0.2453, 0.8742], ["O", 0.7838, 0.2329, 0.5133], ["O", 0.854, 0.9433, 0.8312], ["Ga", 0.8043, 0.8225, 0.6507], ["O", 0.2165, 0.6884, 0.8076], ["O", 0.6387, 0.6756, 0.57], ["Ga", 0.7136, 0.6031, 0.5275], ["Ga", 0.5477, 0.0437, 0.9323], ["Ga", 0.0693, 0.7265, 0.8091], ["O", 0.2773, 0.589, 0.6476], ["Ga", 0.432, 0.1752, 0.8508], ["Ga", 0.3201, 0.4236, 0.5312], ["O", 0.4337, 0.3292, 0.9727], ["Ga", 0.7287, 0.8591, 0.8413], ["O", 0.8782, 0.5822, 0.5476], ["O", 0.9776, 0.3748, 0.8266], ["O", 0.5777, 0.2388, 0.7239], ["O", 0.4893, 0.9244, 0.7481], ["O", 0.7305, 0.4786, 0.8249], ["O", 0.5658, 0.2687, 0.8211], ["Ga", 0.6179, 0.682, 0.6254], ["Ga", 0.2389, 0.2273, 0.9035], ["Ga", 0.1521, 0.8594, 0.5914], ["O", 0.4541, 0.9669, 0.5038], ["Ga", 0.4409, 0.4728, 0.7639], ["O", 0.6768, 0.0648, 0.7658], ["Ga", 0.221, 0.0088, 0.8266], ["O", 0.9596, 0.1295, 0.8186], ["Ga", 0.5262, 0.0466, 0.548], ["O", 0.3102, 0.0924, 0.7119], ["O", 0.9791, 0.4974, 0.9412], ["O", 0.234, 0.9574, 0.5551], ["Ga", 0.9725, 0.3227, 0.6055], ["Ga", 0.078, 0.2768, 0.5105], ["O", 0.5856, 0.9059, 0.8445], ["Ga", 0.3411, 0.8734, 0.8925], ["O", 0.1401, 0.614, 0.4807], ["O", 0.7045, 0.1989, 0.6502], ["O", 0.9571, 0.0159, 0.91], ["O", 0.4074, 0.9773, 0.9292], ["O", 0.0957, 0.1688, 0.4676], ["Ga", 0.2328, 0.3363, 0.771], ["O", 0.1186, 0.631, 0.7101], ["O", 0.0769, 0.7419, 0.5616], ["O", 0.6, 0.6243, 0.8712], ["O", 0.2282, 0.5261, 0.5602], ["Ga", 0.2039, 0.6674, 0.5383], ["O", 0.4411, 0.451, 0.4999], ["O", 0.2804, 0.8177, 0.729], ["Ga", 0.8792, 0.0674, 0.864], ["Ga", 0.301, 0.2147, 0.6701], ["O", 0.8284, 0.987, 0.662], ["O", 0.5897, 0.3862, 0.8872], ["O", 0.3722, 0.2953, 0.8842], ["O", 0.002, 0.7549, 0.9384], ["O", 0.3015, 0.7603, 0.5063], ["Ga", 0.0146, 0.54, 0.7396], ["O", 0.8687, 0.56, 0.874], ["Ga", 0.4611, 0.6573, 0.8445], ["O", 0.661, 0.8455, 0.6228], ["Ga", 0.7275, 0.81, 0.9391], ["O", 0.6768, 0.9583, 0.9373], ["Ga", 0.3596, 0.9389, 0.712], ["O", 0.0872, 0.9483, 0.8463], ["Ga", 0.5121, 0.8951, 0.6361], ["Ga", 0.7482, 0.6307, 0.8487], ["O", 0.3509, 0.3658, 0.5839], ["O", 0.6311, 0.6085, 0.4763], ["O", 0.2013, 0.8783, 0.9189], ["O", 0.0139, 0.7468, 0.8616], ["O", 0.9748, 0.4045, 0.4796], ["O", 0.3938, 0.1508, 0.5579], ["O", 0.0763, 0.0113, 0.6932], ["Ga", 0.8612, 0.3886, 0.9431], ["O", 0.2284, 0.1381, 0.6252], ["O", 0.1541, 0.4344, 0.7347], ["O", 0.8547, 0.805, 0.594], ["O", 0.1393, 0.2163, 0.6912], ["O", 0.2168, 0.3502, 0.9419], ["O", 0.0889, 0.2287, 0.8821], ["Ga", 0.9322, 0.9587, 0.7042], ["Ga", 0.0551, 0.8693, 0.8957], ["O", 0.7953, 0.2824, 0.7643], ["O", 0.1905, 0.115, 0.9438], ["O", 0.9602, 0.4409, 0.6972], ["Ga", 0.9949, 0.9639, 0.7967], ["O", 0.7307, 0.4418, 0.5232], ["Ga", 0.991, 0.053, 0.5573], ["O", 0.5989, 0.1852, 0.5631], ["O", 0.8173, 0.3541, 0.5998], ["O", 0.9655, 0.6194, 0.6372], ["O", 0.2248, 0.3298, 0.5017], ["O", 0.4537, 0.7465, 0.7989], ["Ga", 0.834, 0.7503, 0.7563], ["Ga", 0.5836, 0.4287, 0.8266], ["O", 0.4489, 0.5114, 0.8214], ["Ga", 0.6365, 0.9479, 0.7296], ["O", 0.1073, 0.1584, 0.5507], ["O", 0.5491, 0.1472, 0.8906], ["Ga", 0.9839, 0.6328, 0.9016], ["Ga", 0.7198, 0.8258, 0.5625], ["O", 0.3585, 0.5839, 0.7384], ["Ga", 0.5576, 0.1693, 0.7751], ["O", 0.6561, 0.0871, 0.4735], ["Ga", 0.3446, 0.6533, 0.9385], ["O", 0.5939, 0.4523, 0.7633], ["Ga", 0.3639, 0.8685, 0.5432], ["O", 0.4727, 0.9287, 0.5816], ["O", 0.3761, 0.7769, 0.9714], ["Ga", 0.4591, 0.377, 0.9193], ["Ga", 0.5705, 0.1552, 0.6762], ["O", 0.7676, 0.7686, 0.8873], ["O", 0.0199, 0.5778, 0.7944], ["O", 0.2973, 0.7608, 0.5823], ["O", 0.1651, 0.7989, 0.6439], ["Ga", 0.8473, 0.5529, 0.678], ["O", 0.5943, 0.3752, 0.5981], ["O", 0.8432, 0.3637, 0.9993], ["O", 0.8717, 0.616, 0.7305], ["Ga", 0.8493, 0.4136, 0.852], ["Ga", 0.4714, 0.263, 0.5913], ["O", 0.9248, 0.0212, 0.5052], ["O", 0.339, 0.9108, 0.8377], ["O", 0.6151, 0.7087, 0.9598], ["O", 0.8087, 0.3174, 0.8949], ["Ga", 0.0953, 0.4866, 0.8309], ["Ga", 0.6087, 0.5762, 0.9259], ["O", 0.2254, 0.5722, 0.9582], ["O", 0.7468, 0.8433, 0.7225], ["Ga", 0.0427, 0.14, 0.9273], ["O", 0.1966, 0.3739, 0.8238], ["O", 0.1515, 0.9921, 0.7758], ["O", 0.9367, 0.8102, 0.6846], ["O", 0.7279, 0.5, 0.949], ["O", 0.9623, 0.1903, 0.6365], ["O", 0.14, 0.2125, 0.7747], ["O", 0.3761, 0.7185, 0.8877], ["Ga", 0.0688, 0.2451, 0.8259], ["Ga", 0.7024, 0.3545, 0.6381], ["Ga", 0.2499, 0.1081, 0.5698], ["O", 0.3666, 0.9003, 0.657], ["Ga", 0.252, 0.5366, 0.7009], ["O", 0.5961, 0.1297, 0.9781], ["Ga", 0.9447, 0.6791, 0.584], ["O", 0.9651, 0.2461, 0.9552], ["Ga", 0.4748, 0.9147, 0.8061], ["Ga", 0.1579, 0.0987, 0.7339], ["O", 0.4503, 0.2107, 0.6464], ["Ga", 0.2495, 0.4559, 0.6156], ["O", 0.7274, 0.4334, 0.6851], ["Ga", 0.6978, 0.312, 0.5551], ["O", 0.3783, 0.3334, 0.7575], ["O", 0.7517, 0.7326, 0.8053], ["Ga", 0.0567, 0.7179, 0.6697], ["O", 0.9916, 0.3441, 0.5512], ["Ga", 0.8231, 0.1117, 0.6295], ["Ga", 0.7695, 0.0737, 0.521], ["O", 0.0497, 0.9808, 0.6033], ["O", 0.5754, 0.0005, 0.6784], ["O", 0.279, 0.1272, 0.8565], ["O", 0.2772, 0.3813, 0.6695], ["Ga", 0.8909, 0.4396, 0.5255], ["O", 0.7667, 0.7557, 0.5128], ["O", 0.1155, 0.549, 0.8812], ["O", 0.0954, 0.3968, 0.6273], ["O", 0.9762, 0.8125, 0.7744], ["Ga", 0.0956, 0.3636, 0.6842], ["Ga", 0.0887, 0.094, 0.6456], ["O", 0.4561, 0.5336, 0.9335], ["Ga", 0.1301, 0.4703, 0.9298], ["O", 0.6738, 0.9659, 0.5431], ["Ga", 0.8159, 0.1388, 0.7829], ["Ga", 0.3213, 0.744, 0.6395], ["O", 0.4824, 0.7258, 0.6445], ["O", 0.9089, 0.0319, 0.7526], ["O", 0.8462, 0.0933, 0.5745]]}, "definitions": "The barrier for holes is the channel's valence edge less the insulator's, and that for electrons is the insulator's conduction edge less the channel's. By our own rule, the glass's valence edge passes over one filled level for every 20 anions, which in oxides usually puts it 0.2 to 0.7 eV under the highest, and with nitrogen can put it further. Its conduction edge passes over up to as many empty levels that are spread over fewer than ten atoms.", "run_times": ["r²SCAN and HSE06 on the channel's crystal in our DFT code (8 atoms): 279 s on 16 vCPUs (AMD EPYC).", "melt, quench and vibrations of the glass with PET-MAD, 6 runs (125 atoms): 2,142 to 2,286 s each on 4 vCPUs (AMD EPYC).", "r²SCAN relaxation of the glass in our DFT code, 6 runs (125 atoms): 135 to 645 s each on 16 vCPUs (AMD EPYC, Intel Xeon).", "levels of the glass in our DFT code, once with HSE06 and twice with dielectric-dependent PBE0, 6 runs (125 atoms): 434 to 827 s each on 16 vCPUs (AMD EPYC).", "melt and quench of the insulator on the channel with PET-MAD, 10 runs (270 atoms): 715 to 1,886 s each on 16 vCPUs (AMD EPYC, Intel Xeon).", "r²SCAN relaxation of the stack in our DFT code, 10 runs (270 atoms): 262 to 925 s each on 16 vCPUs (AMD EPYC, Intel Xeon)."]}